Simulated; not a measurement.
{"formula": "MgHTe", "space_group": "C2/m", "property": "band gap", "method": {"name": "HSE06, without phonons or spin–orbit coupling, but for the values that name the coupling", "program": "dft", "known_error": "In our tests on 150 semiconductors to which it gave 1 to 4 eV, HSE06 missed the measured gap by 0.3 eV on average, and was up to about 1 eV too narrow in ionic ones."}, "notes": ["HSE06's band edges were sought on its k-mesh, at points where the ground state's bands lie at or near their edges, and where its own levels pointed to a narrower gap. So a place that symmetry doesn't fix is usually taken from those bands, and is only rough.", "The change that spin–orbit coupling makes to the gap is from HSE06 made self-consistent with it.", "In our tests on 16 gaps under 4 eV, HSE06 with the coupling was 0.2 eV narrower than measured on average, and it can be 1 eV narrower in an ionic crystal.", "Coordinates of k are in the reciprocal axes of the conventional cell."], "values": {"band_gap_eV": 3.58, "gap_type": "indirect", "valence_top_at": "near k = (0.2, 0.11, −0.07)", "conduction_bottom_at": "zone-boundary point k = (1, 0, 0.5)", "least_direct_gap_eV": 3.68, "least_direct_gap_at": "Γ", "band_gap_with_spin_orbit_eV": 3.39, "least_direct_gap_with_spin_orbit_eV": 3.42}, "structure": {"cell": {"a": 8.068, "b": 4.648, "c": 8.211, "beta": 89.17}, "sites": [["Mg", "4i", 0.1654, 0, 0.1297], ["H", "4i", 0.4553, 0, 0.5119], ["Te", "4i", 0.169, 0, 0.7782]], "relaxed_in": "r²SCAN+rVV10", "starting_structure": "a calculated one from the Alexandria database"}, "ground_state": {"method": "r²SCAN+rVV10", "program": "dft", "energy_above_hull_meV_per_atom": 61, "band_gap_eV": 3.19, "band_gap_with_spin_orbit_eV": 3.03, "magnetic_order": "none"}, "run_times": {"this_property": ["HSE06 single point with band energies, 2 runs (6 atoms): 7 s (24 k-points, bands at 3 k-points) and 10 s (36 k-points, bands at 7 k-points) on 16 vCPUs (Intel Xeon).", "HSE06+SOC single point with band energies (6 atoms, 24 k-points, bands at 3 k-points): 65 s on 16 vCPUs (Intel Xeon).", "Together these used 22 vCPU-minutes."]}}